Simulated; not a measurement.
{"material": "amorphous Si₇₃H₁₉C₈ at 1.978 g/cm³", "family": "covalent amorphous films", "design": {"base": "Si", "second": "H", "second_percent": 19, "third": "C", "third_percent": 8, "fourth": null, "fourth_percent": 0, "packing": 87}, "nominal_atomic_percent": {"C": 8.0, "H": 19.0, "Si": 73.0}, "method": "One cell of this glass, which learned potentials quenched from the melt and DFT then relaxed. One cell's values scatter about the glass's. Springs hindered gas molecules from forming while it was hot, and where there is Si they also hinder any O from bonding to C or H. The density is an input. So fast a quench leaves far more dangling bonds than a real film has, and the composition may really crystallise or unmix. VASP then calculated the cells in r²SCAN+rVV10 at one k-point, without spin. A cell counts as relaxed if no force is over 0.15 eV/Å. A learned potential proposes how the ions follow a strain or a field, and directions in which it slides are pinned. That can leave one cell's modulus a fifth too high. The moduli are Voigt's averages, an upper bound. Neighbours are counted within 0.4 Å of the sum of their covalent radii but not across four-membered rings, and their means are over the atoms other than hydrogen. The mean bond length averages each kind of bond's median, and leaves out bonds to hydrogen. The formation energy is from the elements' crystals and molecules, whose runs had their own cutoff and k-meshes, with no correction. The electrons' responses are plain r²SCAN's. The spectrum is of independent electrons on a finer mesh, with the empty bands raised by HSE06's shift. The index is at 633 nm, from ε∞ in a finite field, with that spectrum's dispersion. A defect's absorption can pull a cell's index below √ε∞.", "check_against_measurements": {"summary": "Against measurements on deposited films, at their measured densities, this method's mean error, and its root-mean-square error in a change, were: Young's modulus 15% high and 31% (9 cases, and 4 with no value); index 31% high and 76% (10 cases, and 7 with no value); dielectric constant κ 4% low and 23% (13 cases, and 1 with no value). Over amorphous materials of all sorts, they were 1% high and 2% for 50 bond lengths, and 1% high and 13% for 53 coordination numbers. The index did no better than predicting no change. No formation energy or thermal conductivity was compared.", "properties": {"Young's modulus": {"bar": "missed, with an error in a change of 31%, against a bar of 22% and 143% for predicting no change", "least_change_taken_as_resolved": "37%"}, "dielectric constant κ": {"bar": "missed, with an error in a change of 23%, against a bar of 15% and 40% for predicting no change", "least_change_taken_as_resolved": "27%"}, "mean bond length": {"bar": "missed, with an error in a change of 2.7% among films, against a bar of 2% and 22% for predicting no change", "least_change_taken_as_resolved": "4%"}, "mean coordination number": {"bar": "missed, with an error in a change of 13% (15% among films), against a bar of 10% and 69% for predicting no change", "least_change_taken_as_resolved": "17%"}}, "failed": {"refractive index": "an error in a change of 76%, against a bar of 3.5% and 18% for predicting no change"}}, "caution": "Some of these results are doubtful; see the notes after them.", "atoms_in_the_cell": {"C": 9, "H": 22, "Si": 84}, "density_g_per_cm3": 1.978, "youngs_modulus_gpa": 83.0, "mean_coordination": 3.978, "mean_bond_length_angstrom": 2.294, "formation_energy_ev_per_atom": 0.194, "pressure_gpa": 0.102, "static_dielectric_constant": 10.535, "refractive_index": 3.591, "bulk_modulus_gpa": 50.694, "shear_modulus_gpa": 33.819, "electronic_dielectric_constant": 9.671, "hse06_gap_between_levels_at_gamma_ev": 0.893, "failures": [], "structure_from_the_learned_potential": {"cubic_cell_side_angstrom": 12.785, "positions_angstrom": {"C": [[8.274, 11.322, 4.792], [4.501, 9.689, 8.739], [3.212, 9.37, 8.439], [6.121, 12.128, 7.546], [2.306, 11.922, 7.401], [3.352, 8.794, 11.276], [6.509, 3.426, 10.698], [5.405, 9.819, 5.768], [5.92, 12.583, 6.113]], "H": [[6.882, 4.345, 10.242], [6.686, 3.976, 5.983], [5.712, 7.286, 6.792], [11.472, 3.012, 5.282], [5.433, 12.665, 8.197], [11.672, 11.886, 6.16], [7.363, 2.828, 11.019], [4.071, 4.917, 8.242], [7.129, 12.349, 7.905], [9.16, 0.985, 5.852], [1.558, 12.537, 6.9], [4.335, 3.026, 6.838], [5.96, 2.863, 9.941], [11.22, 4.315, 7.279], [2.26, 12.106, 8.472], [3.288, 12.246, 7.057], [0.251, 0.248, 8.552], [4.861, 0.026, 6.011], [7.255, 6.261, 8.099], [5.677, 12.518, 10.022], [6.439, 0.74, 5.959], [3.381, 2.012, 10.114]], "Si": [[5.509, 5.033, 3.176], [3.287, 2.126, 2.323], [0.578, 0.884, 9.851], [8.362, 9.269, 11.673], [0.071, 2.994, 0.505], [3.543, 5.159, 11.55], [2.293, 7.786, 1.524], [10.748, 2.972, 12.08], [9.113, 4.668, 3.912], [3.986, 12.699, 12.492], [1.911, 10.036, 1.262], [12.539, 10.706, 2.014], [4.949, 9.469, 10.528], [2.083, 2.734, 9.904], [9.053, 10.105, 6.049], [6.408, 5.112, 1.02], [10.013, 6.182, 0.39], [12.699, 9.195, 7.485], [1.487, 1.005, 3.61], [11.436, 8.691, 9.532], [2.972, 4.856, 9.252], [3.162, 12.107, 3.883], [6.069, 8.057, 5.571], [6.697, 7.931, 10.878], [8.345, 8.502, 2.707], [3.684, 7.363, 12.489], [7.649, 11.895, 1.594], [1.248, 2.43, 5.514], [11.433, 0.901, 11.235], [9.564, 8.448, 0.672], [1.588, 3.921, 11.836], [5.809, 10.272, 7.575], [0.196, 0.676, 0.221], [11.317, 9.786, 3.73], [9.988, 6.413, 5.182], [12.533, 8.99, 11.627], [8.654, 4.738, 1.59], [8.693, 0.392, 4.561], [9.026, 10.658, 3.174], [8.023, 9.53, 8.128], [3.676, 11.486, 1.709], [10.176, 6.613, 9.283], [0.997, 6.702, 4.876], [6.352, 11.204, 4.847], [0.413, 7.157, 0.208], [10.274, 1.208, 2.888], [4.572, 1.208, 4.069], [10.008, 11.789, 11.385], [10.896, 3.183, 3.91], [5.935, 7.249, 0.195], [7.029, 3.879, 4.535], [11.006, 5.791, 7.227], [7.934, 7.278, 8.953], [2.155, 10.078, 7.081], [4.859, 1.884, 0.557], [7.799, 11.467, 12.151], [11.37, 10.428, 5.987], [3.593, 2.649, 5.597], [5.776, 10.829, 2.497], [1.826, 12.454, 11.533], [9.6, 10.085, 9.84], [0.275, 5.679, 11.134], [0.265, 6.93, 7.09], [6.124, 8.551, 2.116], [1.867, 10.059, 11.7], [10.748, 5.23, 11.155], [1.33, 6.487, 9.154], [12.393, 0.185, 2.4], [11.811, 6.246, 1.815], [8.409, 8.083, 5.041], [9.18, 2.471, 1.055], [5.647, 11.654, 11.223], [11.094, 10.24, 0.191], [2.82, 7.892, 3.886], [5.374, 3.817, 12.15], [1.325, 4.462, 4.19], [6.868, 1.686, 3.729], [7.088, 1.39, 1.428], [3.499, 9.95, 5.095], [3.522, 3.999, 3.665], [12.543, 4.147, 2.52], [2.325, 8.492, 9.778], [5.044, 7.215, 3.713], [11.695, 7.421, 3.853]]}}, "structure_relaxed_by_dft": {"cubic_cell_side_angstrom": 12.785, "positions_angstrom": {"C": [[8.249, 11.329, 4.793], [4.459, 9.692, 8.776], [3.15, 9.43, 8.48], [6.037, 12.133, 7.572], [2.34, 11.977, 7.367], [3.34, 8.815, 11.327], [6.545, 3.403, 10.686], [5.383, 9.806, 5.778], [5.905, 12.594, 6.127]], "H": [[6.932, 4.324, 10.237], [6.691, 3.999, 5.969], [5.744, 7.237, 6.759], [11.436, 3.011, 5.263], [5.307, 12.66, 8.192], [11.652, 11.893, 6.147], [7.394, 2.795, 11.018], [4.091, 4.912, 8.249], [7.027, 12.364, 7.981], [9.159, 0.993, 5.868], [1.597, 12.595, 6.854], [4.397, 2.926, 6.863], [6.0, 2.848, 9.916], [11.216, 4.322, 7.297], [2.327, 12.199, 8.436], [3.326, 12.263, 6.987], [0.272, 0.146, 8.581], [4.86, 0.097, 5.995], [7.293, 6.264, 8.076], [5.702, 12.524, 10.033], [6.483, 0.725, 5.99], [3.414, 1.966, 10.062]], "Si": [[5.493, 5.016, 3.139], [3.238, 2.185, 2.332], [0.588, 0.844, 9.85], [8.337, 9.248, 11.669], [0.094, 2.997, 0.513], [3.562, 5.144, 11.568], [2.287, 7.776, 1.535], [10.772, 2.971, 12.081], [9.105, 4.657, 3.899], [4.003, 12.73, 12.518], [1.897, 10.033, 1.303], [12.516, 10.731, 2.014], [4.946, 9.489, 10.566], [2.104, 2.685, 9.896], [9.037, 10.103, 6.043], [6.428, 5.094, 1.01], [10.026, 6.178, 0.373], [12.69, 9.204, 7.449], [1.495, 1.041, 3.658], [11.441, 8.71, 9.505], [2.998, 4.83, 9.262], [3.163, 12.119, 3.891], [6.073, 8.048, 5.55], [6.671, 7.909, 10.853], [8.338, 8.517, 2.684], [3.698, 7.346, 12.527], [7.616, 11.912, 1.597], [1.285, 2.461, 5.575], [11.447, 0.906, 11.239], [9.567, 8.439, 0.653], [1.625, 3.878, 11.83], [5.769, 10.271, 7.584], [0.197, 0.679, 0.238], [11.283, 9.778, 3.71], [9.976, 6.404, 5.167], [12.561, 8.964, 11.602], [8.665, 4.745, 1.58], [8.687, 0.406, 4.574], [8.987, 10.672, 3.157], [8.001, 9.544, 8.127], [3.664, 11.498, 1.717], [10.195, 6.629, 9.286], [0.979, 6.693, 4.867], [6.316, 11.207, 4.851], [0.441, 7.131, 0.197], [10.259, 1.194, 2.876], [4.551, 1.207, 4.037], [10.016, 11.81, 11.392], [10.889, 3.181, 3.886], [5.958, 7.223, 0.188], [7.009, 3.877, 4.516], [10.991, 5.796, 7.218], [7.944, 7.287, 8.941], [2.142, 10.122, 7.075], [4.848, 1.915, 0.605], [7.808, 11.452, 12.168], [11.357, 10.435, 5.959], [3.652, 2.66, 5.596], [5.75, 10.823, 2.502], [1.844, 12.471, 11.571], [9.587, 10.096, 9.851], [0.308, 5.64, 11.144], [0.257, 6.927, 7.075], [6.114, 8.557, 2.102], [1.874, 10.079, 11.762], [10.775, 5.219, 11.144], [1.324, 6.447, 9.147], [12.406, 0.22, 2.434], [11.818, 6.242, 1.803], [8.411, 8.087, 5.017], [9.186, 2.47, 1.046], [5.655, 11.665, 11.241], [11.112, 10.232, 0.159], [2.813, 7.866, 3.889], [5.403, 3.802, 12.137], [1.305, 4.458, 4.206], [6.862, 1.677, 3.725], [7.081, 1.414, 1.422], [3.468, 9.938, 5.075], [3.51, 4.038, 3.719], [12.55, 4.154, 2.513], [2.359, 8.43, 9.817], [5.046, 7.196, 3.689], [11.679, 7.423, 3.845]]}}, "notes_on_the_results": {"known_limit": "A later test found that the cells of amorphous Si₇₃H₁₉C₈ at 1.978 g/cm³ (a packing of 87) have partly unmixed. On average, Si is 97% of the atoms in a cell's richer half and 52% in the other, where a random mix would give about 80% and 66%. The means over the cells may therefore depend on their size, and needn't be a uniform film's. "}, "run_times": ["melt and quenches on learned NEPs in LAMMPS, and an anneal on PET-MAD-S 1.6, 6 runs (115 to 117 atoms): 3,942 to 7,462 s each on 4 vCPUs (AMD EPYC, Intel Xeon).", "r²SCAN+rVV10 relaxation in VASP, 6 runs (115 to 117 atoms): 365 to 1,398 s each on 16 vCPUs (AMD EPYC, Intel Xeon).", "r²SCAN response to a field in VASP, 2 runs (115 atoms): 1,793 to 3,719 s each on 16 vCPUs (AMD EPYC, Intel Xeon).", "r²SCAN+rVV10 force constants in VASP, 2 runs (115 atoms): 960 to 1,205 s each on 16 vCPUs (AMD EPYC).", "r²SCAN+rVV10 elastic constants in VASP, 6 runs (115 to 117 atoms): 846 to 1,887 s each on 16 vCPUs (AMD EPYC, Intel Xeon).", "HSE06 levels in VASP, 4 runs (115 to 117 atoms): 87 to 241 s each on 16 vCPUs (AMD EPYC, Intel Xeon).", "r²SCAN optical spectrum in VASP, 4 runs (115 to 117 atoms): 437 to 922 s each on 16 vCPUs (AMD EPYC, Intel Xeon).", "r²SCAN response to a field in VASP, with no result, 2 runs: 122 to 141 s each on 16 vCPUs (AMD EPYC)."]}